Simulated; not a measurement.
{"formula": "ZnSn(SO4)2", "space_group": "R-3", "property": "electronic permittivity and Born charges", "method": {"name": "HSE06 perturbation theory, with the ions held, on the structure from r²SCAN", "program": "dft", "known_error": "In our tests of HSE06 on 19 crystals without moments, the electronic permittivity was typically 2% from the measured one, and at worst 35% too low."}, "notes": ["The indices and the reflectance, at normal incidence, hold well below the gap and above the vibrations, and the polarisability is by Clausius and Mossotti's relation. A single permittivity is a mean over directions, and the single index and the reflectance follow from the mean electronic permittivity. The principal indices are listed lowest first, and the birefringence is their spread.", "Tensors have x along a and y in the plane of a and b, and a Born tensor is that of the atom at its site's listed position, with a row for each direction of the field. An element's sites are numbered in the structure's order.", "The values leave out spin–orbit coupling.", "The remaining notes are on the crystal's structure and ground state.", "The gap in r²SCAN is typically 20 to 30% too narrow, by our tests."], "caution": "Some of these results are doubtful; see the notes after them.", "structure": {"cell": {"a": 4.791, "c": 21.329}, "sites": [["Zn", "3a", 0, 0, 0], ["Sn", "3b", 0, 0, 0.5], ["S", "6c", 0, 0, 0.2534], ["O", "6c", 0, 0, 0.1835], ["O", "18f", 0.0079, 0.298, 0.7255]], "relaxed_in": "r²SCAN", "starting_structure": "a calculated one from the Alexandria database"}, "values": {"electronic_permittivity": 3.34, "refractive_index": 1.83, "principal_refractive_indices": [1.783, 1.848, 1.848], "birefringence": 0.065, "reflectance_below_the_gap": 0.086, "electronic_polarisability_Å3_per_formula_unit": 14.8, "electronic_permittivity_tensor": [[3.42, 0, 0], [0, 3.42, 0], [0, 0, 3.18]], "born_charges_e": [{"site": "Zn", "mean": 2.77, "tensor": [[2.62, -0.29, 0], [0.29, 2.62, 0], [0, 0, 3.05]]}, {"site": "Sn", "mean": 3.65, "tensor": [[3.98, 0.09, 0], [-0.09, 3.98, 0], [0, 0, 2.98]]}, {"site": "S", "mean": 3.58, "tensor": [[3.74, 0.03, 0], [-0.03, 3.74, 0], [0, 0, 3.28]]}, {"site": "O1", "mean": -1.81, "tensor": [[-1.74, -0.03, 0], [0.03, -1.74, 0], [0, 0, -1.95]]}, {"site": "O2", "mean": -1.66, "tensor": [[-1.42, 0.5, 0.1], [0.43, -2.11, 0.55], [0.13, 0.49, -1.45]]}]}, "ground_state": {"method": "r²SCAN", "program": "dft", "energy_above_hull_meV_per_atom": 65, "magnetic_order": "none"}, "notes_on_the_results": {"notes": ["The structure's stability wasn't tested in HSE06. In r²SCAN a vibration at Γ is imaginary, at 100i cm⁻¹."]}, "run_times": {"this_property": ["HSE06 single point (12 atoms, 25 k-points): 9 s on 16 vCPUs (Intel Xeon).", "HSE06 DFPT permittivity and Born charges with their ground state (12 atoms, 25 k-points, further k-points of its own for the field's response): 26 s on 16 vCPUs (Intel Xeon).", "Together these used 9.3 vCPU-minutes."]}}